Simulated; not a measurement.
{"material": "amorphous HfO₂ on AlGaAs₂", "family": "amorphous insulators on silicon, germanium and other cubic channels", "design": {"channel": "AlGaAs2", "host": "Hf", "guest": null, "share": 0.3, "nitrogen": 0}, "what": "one periodic stack of amorphous HfO₂ and AlGaAs₂(001), with two interfaces", "formula": "Al24Ga24Hf42As40O96", "method": "A stack is periodic, with two abrupt interfaces on AlGaAs₂(001), and has no native oxide, interlayer, hydrogen or fixed charge. Both of the channel's faces end in Al and Ga. The insulator has just enough extra anions to take the electrons of the faces' cut bonds. The channel is an unstrained, ordered cell of eight atoms, and not a random alloy. The insulator was melted and quenched between the faces by the learned potential PET-MAD, with every mass set to 25 u, under restraints that keep the channel whole, its back bonds free of anions, the anions apart and the film unpolarised. Then r²SCAN relaxed it for up to about eight steps at one k-point, with the channel's inner planes held, and lined up the two sides by the potentials at their atoms. The insulator's edges are medians over 6 cells of the glass alone, which PET-MAD quenched and r²SCAN relaxed. They are from PBE0 with 1/ε∞ of exact exchange, in one snapshot of PET-MAD's zero-point and 300 K vibrations. The channel's edges are HSE06's at r²SCAN's lattice, with the valence edge raised as spin–orbit coupling raises r²SCAN's. The code is our DFT code, but for the channel's lattice and spin–orbit shift and the glass's ε∞, which are VASP's.", "check_against_measurements": {"summary": "This method failed its check, against internal photoemission from one group on 12 channels and photoemission from seven groups on silicon. Between channels, a change in the insulator's conduction edge over the channel's valence edge was 0.68 eV off (root mean square), where 0.5 was allowed and predicting no change gives 0.70. A change of insulator was 0.69 eV off for electrons, against 0.64, and 0.87 for holes, against 0.92. Without silica, both were about twice as far off as predicting no change. Against internal photoemission, the conduction edges of insulators other than silica lay 0.5 eV too low on silicon, on average, and 0.5 eV too high on germanium. Barriers for holes were 0.7 eV too high on average, and Al₂O₃'s and HfO₂'s on silicon 0.9 to 2.3 eV too high. Nine of the alloy channels weren't compared, SiGe among them. The channel's gap, which the barrier for electrons subtracts, is unchecked, as are the density, the permittivity and the bonds.", "properties": {}}, "caveats": ["The potential feels no long-range field, and it sets where the ions near the interface end up, and so the interface's dipole. Melting eight pairs again in r²SCAN moved their mean barriers by up to 0.7 eV, and the standard errors leave that out.", "A stack has a gap if r²SCAN gives it over 0.3 eV at its one k-point. The others are averaged in, and the mean is unsound if they are the majority.", "By our own rule, a cell is partly crystallised if its cations' strongest Bragg peak is over half a perfect crystal's. Glassy ones have 0.15 to 0.4 of it, and some lie between.", "The hybrid's gaps of these glasses can miss those of real films by about 2 eV either way. Silica's is 9.9 eV against a measured 8.9 (Afanas'ev and Stesmans, 2000)."], "this_stack": {"electron_barrier_ev": 1.468, "hole_barrier_ev": 3.027, "r2scan_gap_at_one_k_point_ev": 2.008}, "mean_of_all_stacks": {"electron_barrier_ev": 1.353, "hole_barrier_ev": 3.142, "percent_with_a_gap": 100.0}, "partly_crystallised": false, "strongest_bragg_peak_of_the_cations": 0.313, "mean_atom_of_the_channel_faces": {"bonds_to_insulator_anions": 2.062, "bonds_to_insulator_cations": 0.062, "bonds_along_the_face": 0.0, "share_with_under_four_bonds": 0.062}, "largest_force_left_ev_angstrom": 0.044, "quench_ps": 13.8, "structure_from_learned_potential": {"lattice_angstrom": [[11.347, 0.0, 0.0], [0.0, 11.347, 0.0], [0.0, 0.0, 30.89]], "sites_fractional": [["Al", 0.0111, 1.0, 0.4749], ["Ga", 0.2353, 0.2002, 0.4554], ["Al", 0.9891, 0.4639, 0.464], ["Ga", 0.2708, 0.7419, 0.456], ["Al", 0.4795, 0.9591, 0.4639], ["Ga", 0.7679, 0.2835, 0.4373], ["Al", 0.4759, 0.4971, 0.482], ["Ga", 0.7889, 0.7718, 0.4528], ["As", 0.1288, 0.3613, 0.4149], ["As", 0.3845, 0.1046, 0.4131], ["As", 0.1251, 0.8728, 0.4198], ["As", 0.3873, 0.6074, 0.4142], ["As", 0.6048, 0.3925, 0.4139], ["As", 0.883, 0.1178, 0.4153], ["As", 0.6298, 0.8743, 0.415], ["As", 0.8856, 0.6129, 0.4133], ["Al", 0.0, 0.2469, 0.3674], ["Ga", 0.246, 0.992, 0.3682], ["Al", 0.0032, 0.7489, 0.3695], ["Ga", 0.2495, 0.4959, 0.3692], ["Al", 0.4993, 0.2498, 0.3681], ["Ga", 0.7508, 0.0028, 0.3682], ["Al", 0.5014, 0.7466, 0.3691], ["Ga", 0.747, 0.5033, 0.3675], ["As", 0.1246, 0.125, 0.3214], ["As", 0.3754, 0.375, 0.3214], ["As", 0.1246, 0.625, 0.3214], ["As", 0.3754, 0.875, 0.3214], ["As", 0.6246, 0.125, 0.3214], ["As", 0.8754, 0.375, 0.3214], ["As", 0.6246, 0.625, 0.3214], ["As", 0.8754, 0.875, 0.3214], ["Al", 0.0, 0.0, 0.2755], ["Ga", 0.25, 0.25, 0.2755], ["Al", 0.0, 0.5, 0.2755], ["Ga", 0.25, 0.75, 0.2755], ["Al", 0.5, 0.0, 0.2755], ["Ga", 0.75, 0.25, 0.2755], ["Al", 0.5, 0.5, 0.2755], ["Ga", 0.75, 0.75, 0.2755], ["As", 0.1246, 0.375, 0.2296], ["As", 0.3754, 0.125, 0.2296], ["As", 0.1246, 0.875, 0.2296], ["As", 0.3754, 0.625, 0.2296], ["As", 0.6246, 0.375, 0.2296], ["As", 0.8754, 0.125, 0.2296], ["As", 0.6246, 0.875, 0.2296], ["As", 0.8754, 0.625, 0.2296], ["Al", 0.0, 0.25, 0.1837], ["Ga", 0.25, 0.0, 0.1837], ["Al", 0.0, 0.75, 0.1837], ["Ga", 0.25, 0.5, 0.1837], ["Al", 0.5, 0.25, 0.1837], ["Ga", 0.75, 0.0, 0.1837], ["Al", 0.5, 0.75, 0.1837], ["Ga", 0.75, 0.5, 0.1837], ["As", 0.1246, 0.125, 0.1378], ["As", 0.3754, 0.375, 0.1378], ["As", 0.1246, 0.625, 0.1378], ["As", 0.3754, 0.875, 0.1378], ["As", 0.6246, 0.125, 0.1378], ["As", 0.8754, 0.375, 0.1378], ["As", 0.6246, 0.625, 0.1378], ["As", 0.8754, 0.875, 0.1378], ["Al", 0.9959, 0.0026, 0.0936], ["Ga", 0.2508, 0.2583, 0.0895], ["Al", 0.9994, 0.5009, 0.0904], ["Ga", 0.256, 0.7487, 0.0926], ["Al", 0.498, 0.0021, 0.0894], ["Ga", 0.7486, 0.2541, 0.0908], ["Al", 0.4952, 0.5021, 0.0927], ["Ga", 0.7496, 0.7558, 0.0897], ["As", 0.1335, 0.3923, 0.0426], ["As", 0.3781, 0.1352, 0.0416], ["As", 0.1257, 0.8772, 0.0518], ["As", 0.3845, 0.631, 0.0453], ["As", 0.6185, 0.3859, 0.0449], ["As", 0.8792, 0.1299, 0.0467], ["As", 0.6218, 0.8783, 0.0411], ["As", 0.8817, 0.6334, 0.0434], ["Al", 0.0198, 0.2461, 0.0031], ["Ga", 0.218, 0.0258, 0.0075], ["Al", 0.0281, 0.75, 0.9997], ["Ga", 0.2476, 0.5387, 0.994], ["Al", 0.5237, 0.2452, 0.9953], ["Ga", 0.7433, 0.0201, 0.0004], ["Al", 0.5112, 0.7388, 0.9926], ["Ga", 0.7184, 0.5429, 0.0042], ["O", 0.7573, 0.2563, 0.694], ["O", 0.344, 0.1385, 0.6754], ["O", 0.27, 0.3039, 0.7527], ["O", 0.3848, 0.479, 0.5761], ["O", 0.2059, 0.0693, 0.7579], ["O", 0.4201, 0.6035, 0.8057], ["Hf", 0.9094, 0.5666, 0.6995], ["Hf", 0.4305, 0.5185, 0.6348], ["O", 0.0953, 0.5309, 0.5903], ["Hf", 0.6426, 0.0236, 0.8062], ["O", 0.0798, 0.8257, 0.8937], ["O", 0.5669, 0.6787, 0.7533], ["O", 0.7958, 0.7477, 0.5945], ["O", 0.3998, 0.8322, 0.4785], ["O", 0.0378, 0.6061, 0.834], ["Hf", 0.7173, 0.6344, 0.9064], ["O", 0.7631, 0.0029, 0.9387], ["O", 0.6205, 0.5393, 0.6136], ["O", 0.4835, 0.043, 0.9147], ["O", 0.6732, 0.1679, 0.7677], ["Hf", 0.4975, 0.1707, 0.6483], ["O", 0.2714, 0.676, 0.8792], ["Hf", 0.6647, 0.7849, 0.7164], ["Hf", 0.3667, 0.0459, 0.7286], ["O", 0.2999, 0.8869, 0.5577], ["O", 0.2989, 0.1892, 0.515], ["Hf", 0.1293, 0.7481, 0.8366], ["O", 0.5433, 0.0779, 0.7033], ["O", 0.5807, 0.7987, 0.5675], ["O", 0.4475, 0.2002, 0.5855], ["O", 0.2885, 0.4258, 0.6541], ["O", 0.7577, 0.9152, 0.6705], ["O", 0.3938, 0.6888, 0.603], ["O", 0.2516, 0.2508, 0.9222], ["O", 0.2699, 0.6686, 0.515], ["O", 0.0352, 0.8674, 0.8057], ["Hf", 0.3996, 0.3299, 0.543], ["O", 0.0231, 0.2488, 0.6069], ["O", 0.4273, 0.1048, 0.7889], ["Hf", 0.4048, 0.0288, 0.8588], ["Hf", 0.6364, 0.1245, 0.9178], ["O", 0.0399, 0.3708, 0.5212], ["Hf", 0.8524, 0.3744, 0.9165], ["O", 0.4019, 0.7738, 0.9564], ["O", 0.8712, 0.5008, 0.6384], ["O", 0.214, 0.3377, 0.5684], ["Hf", 0.8724, 0.3599, 0.5417], ["O", 0.025, 0.9737, 0.5337], ["Hf", 0.1876, 0.5121, 0.5297], ["O", 0.0609, 0.4384, 0.6852], ["O", 0.829, 0.7259, 0.7153], ["Hf", 0.1562, 0.107, 0.9161], ["O", 0.3238, 0.4817, 0.9456], ["Hf", 0.3764, 0.3592, 0.9065], ["O", 0.3931, 0.6501, 0.6835], ["Hf", 0.8984, 0.1768, 0.8449], ["O", 0.7795, 0.9835, 0.5721], ["Hf", 0.9384, 0.868, 0.6774], ["O", 0.8953, 0.0232, 0.7245], ["Hf", 0.3708, 0.6912, 0.7494], ["O", 0.3361, 0.2956, 0.8409], ["O", 0.2208, 0.8594, 0.6393], ["O", 0.0677, 0.5738, 0.4911], ["Hf", 0.6474, 0.9145, 0.6147], ["O", 0.8083, 0.7741, 0.8963], ["O", 0.4949, 0.0232, 0.5145], ["O", 0.9678, 0.3353, 0.8689], ["O", 0.6371, 0.1444, 0.9836], ["O", 0.7645, 0.2371, 0.894], ["Hf", 0.4131, 0.7503, 0.5406], ["O", 0.9519, 0.8528, 0.969], ["Hf", 0.1348, 0.3895, 0.6279], ["Hf", 0.4885, 0.2744, 0.8099], ["O", 0.7509, 0.4785, 0.7056], ["O", 0.8277, 0.53, 0.5562], ["O", 0.8885, 0.8943, 0.477], ["Hf", 0.9132, 0.9054, 0.9121], ["O", 0.6747, 0.9307, 0.7521], ["O", 0.5837, 0.6547, 0.8634], ["Hf", 0.2464, 0.7919, 0.93], ["O", 0.7535, 0.4921, 0.9493], ["O", 0.5653, 0.1517, 0.8501], ["O", 0.2339, 0.5869, 0.7476], ["O", 0.8534, 0.2975, 0.7975], ["Hf", 0.8784, 0.8587, 0.5422], ["O", 0.1517, 0.6775, 0.9741], ["Hf", 0.9415, 0.6284, 0.5986], ["O", 0.9768, 0.5115, 0.7553], ["Hf", 0.7258, 0.079, 0.7061], ["O", 0.7802, 0.2978, 0.5969], ["O", 0.8256, 0.5207, 0.8743], ["O", 0.7566, 0.5012, 0.7933], ["Hf", 0.154, 0.4386, 0.7426], ["O", 0.2346, 0.0921, 0.8563], ["O", 0.3243, 0.4401, 0.4944], ["Hf", 0.0437, 0.9891, 0.7623], ["O", 0.4749, 0.9821, 0.6153], ["Hf", 0.4151, 0.7446, 0.8482], ["O", 0.6307, 0.6614, 0.9693], ["O", 0.5304, 0.4089, 0.8521], ["O", 0.9083, 0.1801, 0.5417], ["Hf", 0.3766, 0.0504, 0.5587], ["O", 0.5403, 0.3781, 0.5114], ["O", 0.0981, 0.3682, 0.8002], ["O", 0.1006, 0.1316, 0.4816], ["Hf", 0.1092, 0.2003, 0.5455], ["O", 0.9759, 0.98, 0.6252], ["O", 0.2, 0.0807, 0.5816], ["Hf", 0.7131, 0.4043, 0.6453], ["O", 0.7853, 0.0335, 0.8415], ["O", 0.947, 0.3229, 0.964], ["O", 0.5636, 0.3887, 0.7678], ["Hf", 0.9362, 0.4681, 0.8195], ["Hf", 0.1326, 0.9144, 0.5884], ["O", 0.507, 0.2815, 0.9396], ["O", 0.9882, 0.0768, 0.8955], ["O", 0.3317, 0.8815, 0.8792], ["Hf", 0.3843, 0.8094, 0.6515], ["Hf", 0.8615, 0.1291, 0.601], ["O", 0.9821, 0.6976, 0.6572], ["O", 0.0312, 0.1336, 0.8058], ["O", 0.7695, 0.734, 0.5117], ["O", 0.6867, 0.0999, 0.6356], ["O", 0.8487, 0.3815, 0.4775], ["Hf", 0.5877, 0.538, 0.8095], ["O", 0.2254, 0.9682, 0.9491], ["O", 0.5377, 0.3493, 0.6526], ["O", 0.0207, 0.7718, 0.5697], ["O", 0.3803, 0.8689, 0.7177], ["Hf", 0.7355, 0.3455, 0.7533], ["O", 0.0735, 0.8786, 0.7141], ["O", 0.1096, 0.1344, 0.9826], ["O", 0.2931, 0.785, 0.8004], ["Hf", 0.6736, 0.643, 0.5581], ["Hf", 0.1976, 0.2179, 0.8028], ["O", 0.5186, 0.9048, 0.831], ["O", 0.53, 0.6185, 0.5158], ["O", 0.5725, 0.8016, 0.6604]]}, "structure_after_r2scan": {"lattice_angstrom": [[11.347, 0.0, 0.0], [0.0, 11.347, 0.0], [0.0, 0.0, 30.89]], "sites_fractional": [["Al", 0.006, 0.9974, 0.4758], ["Ga", 0.2277, 0.1996, 0.4566], ["Al", 0.977, 0.4782, 0.4557], ["Ga", 0.2659, 0.737, 0.4569], ["Al", 0.4727, 0.9556, 0.4642], ["Ga", 0.7684, 0.2786, 0.4349], ["Al", 0.4688, 0.4898, 0.4824], ["Ga", 0.7818, 0.775, 0.4539], ["As", 0.1247, 0.3611, 0.4151], ["As", 0.3793, 0.106, 0.4144], ["As", 0.1241, 0.8711, 0.4211], ["As", 0.3833, 0.6035, 0.4152], ["As", 0.6051, 0.3894, 0.4142], ["As", 0.8816, 0.1138, 0.4145], ["As", 0.6248, 0.8743, 0.4153], ["As", 0.8753, 0.6222, 0.4106], ["Al", 0.999, 0.2455, 0.3671], ["Ga", 0.245, 0.9915, 0.3686], ["Al", 0.0042, 0.7515, 0.3687], ["Ga", 0.2474, 0.4934, 0.3689], ["Al", 0.4975, 0.2477, 0.3683], ["Ga", 0.7479, 0.0004, 0.3678], ["Al", 0.4985, 0.7437, 0.3695], ["Ga", 0.7435, 0.4995, 0.3665], ["As", 0.1246, 0.125, 0.3214], ["As", 0.3754, 0.375, 0.3214], ["As", 0.1246, 0.625, 0.3214], ["As", 0.3754, 0.875, 0.3214], ["As", 0.6246, 0.125, 0.3214], ["As", 0.8754, 0.375, 0.3214], ["As", 0.6246, 0.625, 0.3214], ["As", 0.8754, 0.875, 0.3214], ["Al", 0.0, 0.0, 0.2755], ["Ga", 0.25, 0.25, 0.2755], ["Al", 0.0, 0.5, 0.2755], ["Ga", 0.25, 0.75, 0.2755], ["Al", 0.5, 0.0, 0.2755], ["Ga", 0.75, 0.25, 0.2755], ["Al", 0.5, 0.5, 0.2755], ["Ga", 0.75, 0.75, 0.2755], ["As", 0.1246, 0.375, 0.2296], ["As", 0.3754, 0.125, 0.2296], ["As", 0.1246, 0.875, 0.2296], ["As", 0.3754, 0.625, 0.2296], ["As", 0.6246, 0.375, 0.2296], ["As", 0.8754, 0.125, 0.2296], ["As", 0.6246, 0.875, 0.2296], ["As", 0.8754, 0.625, 0.2296], ["Al", 0.0, 0.25, 0.1837], ["Ga", 0.25, 0.0, 0.1837], ["Al", 0.0, 0.75, 0.1837], ["Ga", 0.25, 0.5, 0.1837], ["Al", 0.5, 0.25, 0.1837], ["Ga", 0.75, 0.0, 0.1837], ["Al", 0.5, 0.75, 0.1837], ["Ga", 0.75, 0.5, 0.1837], ["As", 0.1246, 0.125, 0.1378], ["As", 0.3754, 0.375, 0.1378], ["As", 0.1246, 0.625, 0.1378], ["As", 0.3754, 0.875, 0.1378], ["As", 0.6246, 0.125, 0.1378], ["As", 0.8754, 0.375, 0.1378], ["As", 0.6246, 0.625, 0.1378], ["As", 0.8754, 0.875, 0.1378], ["Al", 0.9943, 0.0037, 0.093], ["Ga", 0.2508, 0.2576, 0.0898], ["Al", 0.9985, 0.5012, 0.0906], ["Ga", 0.2557, 0.7483, 0.0931], ["Al", 0.4976, 0.0023, 0.0891], ["Ga", 0.7469, 0.2549, 0.0909], ["Al", 0.4951, 0.5015, 0.0919], ["Ga", 0.7478, 0.7568, 0.09], ["As", 0.1319, 0.3909, 0.043], ["As", 0.3775, 0.1353, 0.0411], ["As", 0.1249, 0.8757, 0.0523], ["As", 0.3808, 0.63, 0.0449], ["As", 0.6172, 0.3832, 0.0436], ["As", 0.8742, 0.1298, 0.046], ["As", 0.6195, 0.8771, 0.0403], ["As", 0.8784, 0.6334, 0.044], ["Al", 0.0172, 0.2451, 0.0038], ["Ga", 0.2178, 0.0228, 0.0079], ["Al", 0.0243, 0.7494, 0.0009], ["Ga", 0.2423, 0.5366, 0.9941], ["Al", 0.5223, 0.2426, 0.9932], ["Ga", 0.7382, 0.0206, 0.999], ["Al", 0.5066, 0.737, 0.9921], ["Ga", 0.7158, 0.5432, 0.0043], ["O", 0.7525, 0.2525, 0.6929], ["O", 0.3367, 0.1388, 0.6758], ["O", 0.2927, 0.3039, 0.7623], ["O", 0.3832, 0.4668, 0.5783], ["O", 0.1959, 0.0724, 0.7571], ["O", 0.4144, 0.6056, 0.8051], ["Hf", 0.9057, 0.5616, 0.6999], ["Hf", 0.4268, 0.5096, 0.6363], ["O", 0.095, 0.5245, 0.5928], ["Hf", 0.6232, 0.0304, 0.8051], ["O", 0.0737, 0.8229, 0.8936], ["O", 0.5607, 0.6753, 0.7525], ["O", 0.7935, 0.7407, 0.5944], ["O", 0.3953, 0.8266, 0.4788], ["O", 0.0343, 0.5996, 0.834], ["Hf", 0.7136, 0.6323, 0.9064], ["O", 0.7604, 0.0006, 0.9378], ["O", 0.6176, 0.534, 0.6141], ["O", 0.4829, 0.0378, 0.914], ["O", 0.6704, 0.1639, 0.7647], ["Hf", 0.4917, 0.168, 0.6489], ["O", 0.2649, 0.6759, 0.8789], ["Hf", 0.6601, 0.7827, 0.7171], ["Hf", 0.3588, 0.041, 0.7276], ["O", 0.2957, 0.8779, 0.5582], ["O", 0.291, 0.1806, 0.5161], ["Hf", 0.1225, 0.7441, 0.837], ["O", 0.5345, 0.0707, 0.7033], ["O", 0.5746, 0.7927, 0.5684], ["O", 0.4437, 0.1924, 0.5862], ["O", 0.2822, 0.4178, 0.6565], ["O", 0.7518, 0.9106, 0.6707], ["O", 0.3891, 0.6797, 0.6032], ["O", 0.2483, 0.2425, 0.925], ["O", 0.2629, 0.6593, 0.5157], ["O", 0.027, 0.862, 0.8053], ["Hf", 0.3934, 0.3209, 0.5435], ["O", 0.0194, 0.2282, 0.6106], ["O", 0.422, 0.0984, 0.7868], ["Hf", 0.3958, 0.0294, 0.86], ["Hf", 0.6347, 0.1219, 0.914], ["O", 0.0333, 0.3611, 0.5299], ["Hf", 0.8551, 0.3768, 0.9165], ["O", 0.3974, 0.7696, 0.9554], ["O", 0.8703, 0.4935, 0.6386], ["O", 0.2113, 0.3268, 0.5709], ["Hf", 0.8646, 0.3552, 0.5381], ["O", 0.0206, 0.9713, 0.5345], ["Hf", 0.178, 0.5025, 0.5309], ["O", 0.057, 0.4248, 0.6866], ["O", 0.8233, 0.7209, 0.7152], ["Hf", 0.1466, 0.1047, 0.9186], ["O", 0.315, 0.479, 0.9453], ["Hf", 0.3683, 0.3556, 0.9065], ["O", 0.3881, 0.6429, 0.684], ["Hf", 0.8868, 0.1761, 0.8461], ["O", 0.7747, 0.9784, 0.5737], ["Hf", 0.9325, 0.8614, 0.6781], ["O", 0.8891, 0.017, 0.7242], ["Hf", 0.3638, 0.6898, 0.7493], ["O", 0.3147, 0.287, 0.8451], ["O", 0.2162, 0.8503, 0.64], ["O", 0.0564, 0.5609, 0.4926], ["Hf", 0.641, 0.9106, 0.6154], ["O", 0.8044, 0.7714, 0.8969], ["O", 0.4877, 0.0171, 0.5151], ["O", 0.9648, 0.3329, 0.8672], ["O", 0.6348, 0.1432, 0.9805], ["O", 0.7593, 0.2447, 0.8952], ["Hf", 0.4076, 0.7416, 0.5407], ["O", 0.9489, 0.8527, 0.9701], ["Hf", 0.1305, 0.3781, 0.6288], ["Hf", 0.4511, 0.282, 0.8044], ["O", 0.7487, 0.4737, 0.7056], ["O", 0.8231, 0.5243, 0.5557], ["O", 0.8831, 0.894, 0.4781], ["Hf", 0.9091, 0.9024, 0.9133], ["O", 0.6672, 0.928, 0.7531], ["O", 0.5794, 0.651, 0.8631], ["Hf", 0.2404, 0.789, 0.9304], ["O", 0.7626, 0.4971, 0.9501], ["O", 0.5442, 0.1582, 0.8477], ["O", 0.2291, 0.5807, 0.7478], ["O", 0.8452, 0.2939, 0.7973], ["Hf", 0.8744, 0.8551, 0.5436], ["O", 0.146, 0.6758, 0.9746], ["Hf", 0.9392, 0.6214, 0.5986], ["O", 0.9793, 0.5124, 0.755], ["Hf", 0.7191, 0.0748, 0.7064], ["O", 0.7771, 0.2942, 0.5966], ["O", 0.8197, 0.519, 0.8729], ["O", 0.7501, 0.4972, 0.7925], ["Hf", 0.1553, 0.431, 0.742], ["O", 0.2204, 0.086, 0.8574], ["O", 0.3161, 0.4319, 0.4957], ["Hf", 0.0357, 0.9842, 0.762], ["O", 0.4672, 0.9745, 0.6164], ["Hf", 0.4088, 0.7452, 0.8483], ["O", 0.6255, 0.6575, 0.969], ["O", 0.5039, 0.4099, 0.8491], ["O", 0.9005, 0.1752, 0.5419], ["Hf", 0.3708, 0.0423, 0.56], ["O", 0.5324, 0.3686, 0.5106], ["O", 0.0895, 0.3556, 0.7961], ["O", 0.0925, 0.1304, 0.4822], ["Hf", 0.1027, 0.1898, 0.5473], ["O", 0.9725, 0.9659, 0.6253], ["O", 0.1962, 0.0707, 0.583], ["Hf", 0.7118, 0.3996, 0.6453], ["O", 0.7572, 0.0459, 0.8457], ["O", 0.9534, 0.319, 0.962], ["O", 0.5558, 0.3874, 0.767], ["Hf", 0.9287, 0.4652, 0.8182], ["Hf", 0.1284, 0.9057, 0.5897], ["O", 0.5026, 0.2811, 0.9381], ["O", 0.9788, 0.0749, 0.8958], ["O", 0.3243, 0.8806, 0.8795], ["Hf", 0.3802, 0.8005, 0.6511], ["Hf", 0.8571, 0.1286, 0.6015], ["O", 0.9777, 0.6912, 0.6572], ["O", 0.0174, 0.125, 0.8067], ["O", 0.7641, 0.732, 0.5121], ["O", 0.6771, 0.0961, 0.6362], ["O", 0.8541, 0.3815, 0.4732], ["Hf", 0.5791, 0.5354, 0.8093], ["O", 0.2205, 0.9654, 0.9493], ["O", 0.5336, 0.3455, 0.6537], ["O", 0.0178, 0.7641, 0.5688], ["O", 0.3717, 0.8642, 0.7172], ["Hf", 0.7261, 0.3413, 0.7531], ["O", 0.069, 0.8736, 0.7143], ["O", 0.1045, 0.1292, 0.9849], ["O", 0.284, 0.7827, 0.8003], ["Hf", 0.6697, 0.6383, 0.5588], ["Hf", 0.1841, 0.2067, 0.8054], ["O", 0.5062, 0.905, 0.8304], ["O", 0.5251, 0.61, 0.5165], ["O", 0.5676, 0.7964, 0.6611]]}, "definitions": "The barrier for holes is the channel's valence edge less the insulator's, and that for electrons is the insulator's conduction edge less the channel's. By our own rule, the glass's valence edge passes over one filled level for every 20 anions, which in oxides usually puts it 0.2 to 0.7 eV under the highest, and with nitrogen can put it further. Its conduction edge passes over up to as many empty levels that are spread over fewer than ten atoms.", "run_times": ["r²SCAN and HSE06 on the channel's crystal in our DFT code (8 atoms): 41 s on 16 vCPUs (AMD EPYC).", "melt, quench and vibrations of the glass with PET-MAD, 6 runs (99 atoms): 858 to 1,550 s each on 4 vCPUs (AMD EPYC, Intel Xeon).", "r²SCAN relaxation of the glass in our DFT code, 6 runs (99 atoms): 121 to 575 s each on 16 vCPUs (AMD EPYC, Intel Xeon).", "levels of the glass in our DFT code, once with HSE06 and twice with dielectric-dependent PBE0, 6 runs (99 atoms): 457 to 883 s each on 16 vCPUs (AMD EPYC, Intel Xeon).", "melt and quench of the insulator on the channel with PET-MAD, 10 runs (226 atoms): 554 to 1,288 s each on 16 vCPUs (AMD EPYC, Intel Xeon).", "r²SCAN relaxation of the stack in our DFT code, 10 runs (226 atoms): 260 to 471 s each on 16 vCPUs (AMD EPYC, Intel Xeon)."]}